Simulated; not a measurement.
{"formula": "SrGe(BO3)2", "space_group": "R-3", "property": "elastic stiffness", "method": {"name": "r²SCAN, from the stresses under strains of about 1% with the atoms relaxed, at 0 K", "program": "dft", "known_error": "In our tests of r²SCAN on semiconductors and insulators without moments, the bulk modulus was typically 6% from the measured one (167 crystals), and the shear modulus 4%, mostly too high (57)."}, "notes": ["The constants are the independent ones, in Voigt's notation, with x along a and y in the plane of a and b.", "The first three moduli are a polycrystal's, as Hill's means of Reuss's and Voigt's bounds, and they give the sound speeds and the Debye temperature. The hydrostatic bulk modulus is a single crystal's, in the limit of zero pressure. The minimum conductivity is Cahill's estimate of what vibrations alone would carry in the same solid fully disordered, at high temperature, and isn't the crystal's.", "An elastically stable crystal can still have unstable vibrations.", "The remaining notes are on the crystal's structure and ground state.", "The gap in r²SCAN is typically 20 to 30% too narrow, by our tests."], "caution": "Some of these results are doubtful; see the notes after them.", "values": {"bulk_modulus_GPa": 132, "shear_modulus_GPa": 62.8, "young_modulus_GPa": 163, "poisson_ratio": 0.29, "elastically_stable": true, "elastic_constants_GPa": {"C11": 313, "C12": 89.1, "C13": 84.3, "C33": 140, "C44": 44.5, "C14": 17.1, "C15": -24.5}, "density_g_per_cm3": 4.26, "hydrostatic_bulk_modulus_GPa": 122, "bulk_modulus_bounds_GPa": [122, 142], "shear_modulus_bounds_GPa": [51.6, 74.1], "universal_anisotropy_index": 2.3, "bulk_over_shear_modulus": 2.1, "young_moduli_along_x_y_z_GPa": [228, 228, 105], "linear_compressibilities_along_x_y_z_per_TPa": [1.33, 1.33, 5.54], "longitudinal_sound_speed_km_per_s": 7.12, "transverse_sound_speed_km_per_s": 3.84, "mean_sound_speed_km_per_s": 4.28, "debye_temperature_K": 577, "minimum_lattice_thermal_conductivity_W_per_m_K": 1.7}, "structure": {"cell": {"a": 4.78, "c": 16.407}, "sites": [["Sr", "3a", 0, 0, 0], ["Ge", "3b", 0, 0, 0.5], ["B", "6c", 0, 0, 0.2292], ["O", "18f", 0.02, 0.4158, 0.9008]], "relaxed_in": "r²SCAN", "starting_structure": "a calculated one, made by putting other elements into a structure from the Materials Project or the Crystallography Open Database and relaxing it with the learned potential PET-OMat"}, "ground_state": {"method": "r²SCAN", "program": "dft", "energy_above_hull_meV_per_atom": 14, "magnetic_order": "none"}, "notes_on_the_results": {"notes": ["The crystal is so anisotropic that its polycrystal's shear modulus, and what follows from that, is only a rough guide."]}, "run_times": {"this_property": ["r²SCAN relaxation in a fixed cell for the elastic constants, 3 runs (10 atoms, 196 k-points, 5 steps): 10 to 12 s each on 16 vCPUs (AMD EPYC), summing to 34 s.", "r²SCAN relaxation in a fixed cell for the elastic constants, 2 runs (10 atoms, 196 k-points): 7 s (1 step) and 44 s (5 steps) on 4 vCPUs.", "Together these used 12 vCPU-minutes."]}}